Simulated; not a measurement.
{"fragment": "SiHCl2", "formula": "SiHCl2", "covered_by": "CH3*, 6 in the cell, or 3.8 a nm²", "face": "PtSi(011)", "about": "Part of a network of reactions for the thermal atomic layer deposition of PtSi on itself. The slab was cut from the crystal at rev-vdW-DF2's lattice (a = 5.657, b = 3.626, c = 5.967 Å), and is 8.2 Å thick, with its lowest 50% of atoms held and Si outermost. In rev-vdW-DF2 it had the lowest surface energy of 37 endings of 9 low-index faces that aren't polar, each in its smallest cell, at chemical potentials midway between those of the film's equilibria with its two neighbouring solids. In rev-vdW-DF2's tests of this slab with Cl, CO and an adatom, a finer k-mesh than the energies' moved an energy of adsorption by up to 0.02 eV (1.4%), and more held layers by 0.11 eV (9.7%), where the percentages are of those energies' mean size.", "method": "Plane-wave PAW DFT in our DFT code. rev-vdW-DF2 made the structures and vibrations, from starts that learned potentials proposed, and r²SCAN+rVV10, optB88-vdW and RPBE are single points on those structures. optB88-vdW is close kin to rev-vdW-DF2, so their agreement shows little. RPBE has no dispersion, so it binds large fragments too weakly, to the slab and to each other. A star marks what is adsorbed. Energies are electronic, with no zero-point energy unless they say so. PET-MAD ran with D3 dispersion. The slab is Pt48Si48, with its lowest 48 atoms held, in a cell of 1.58 nm² by 25 Å, with a dipole correction. Its k-mesh is 2×2 shifted for structures and 2×2 shifted for energies, which are extrapolated from a Gaussian smearing of 0.2 eV. Each energy had a search for lower electronic states. rev-vdW-DF2's also tested for a magnet, and the other methods have spin only where it found one. In a bond or a structure the slab's atoms are marked (s) and the layer's (l), and z is from the slab's highest atom under the layer alone. Atoms count as bonded within 1.22 times the sum of their covalent radii plus 0.1 Å, and hollows of different stacking aren't told apart. Wavenumbers are with the slab held still, so by the reduced mass the stretch of a bond to one of its atoms is too low, by up to about half where that atom is much the lighter. The layer is held still too, so the stretch of a heavy atom's bond to one of its light atoms can be several times too low. The layer's copies are spectators, and whatever the equation names is added to them. Every structure has that same count, which stay whole on the slab but are arranged anew, and its energy is taken against the layer alone, as its own search arranged it, which needn't be the lowest way. What is added can squeeze the spectators into the rest of a small cell, which can cost more than on a wide face at this coverage. Only a metal atom that is added, bare or in a complex, may bond to spectators, and not if one of its ligands is their like. Any other bond to one counts as another species, and so as another step. Whether such a layer would form, or last at a process's temperature, isn't tested here.", "the_layer_alone_in_rev-vdW-DF2": {"copies_by_their_bonds": {"C to 1 Si": 6}}, "known_errors": ["Against 9 binding energies of H, O and small molecules on Ru, Rh and Ir, derived from measurements, the mean absolute error was 0.33 eV (29% of the mean size) in rev-vdW-DF2, 0.49 (43%) in r²SCAN+rVV10, 0.33 (29%) in optB88-vdW and 0.29 (25%) in RPBE. In rev-vdW-DF2, all of them were too strong. RPBE's error is mostly that of NH₃ and two alkanes, which it binds too weakly or not at all. In rev-vdW-DF2, 7 differences between them of over 0.2 eV (0.61 on average) were 25% off, and 100% had the right sign. So rev-vdW-DF2 missed our pass mark (0.2 eV and 25%, with differences under 50% off and 85% right in sign). Trends between faces are barely tested. No measured case had a halogen, a precursor or a large ligand, or was on Mo or a compound.", "That check is of clean faces. Among spectators only two values were checked, water's binding among O on Ru and CO's barrier to burning among O on Rh (with 0.44 of a layer, against the measured 0.5), and the mean absolute error was 0.18 eV (20% of the mean size) in rev-vdW-DF2, 0.33 (37%) in r²SCAN+rVV10, 0.18 (21%) in optB88-vdW and 0.27 (30%) in RPBE. These are too few for a pass.", "A lower arrangement may exist. A fragment that is no step's reactant has seldom had such a start.", "Of 161 random states and tops on covered faces, a search twice as long from another seed found one lower by over 0.1 eV for 29 (18%), by 1.12 eV at most, and only a higher one for 25. It found one for 1 of the 2 that had none.", "In 14 random cases with no spin in the narrower cells, VASP's r²SCAN+rVV10 gave the saddles' heights over their two ends within 0.008 eV of this program's on average (1.0% of their mean size), and 0.04 eV at worst."], "search": "The learned potential PET-MAD relaxed 64 starts, and then 32 changes to the lowest. Some were set aside, as a spectator rose out of contact with the slab (6 starts); it broke up (2 starts). Another learned potential relaxed the lowest again. DFT relaxed 4 of the proposed structures.", "reaction": "2 HCl(g) + SiH4(g) → SiHCl2* + 2.5 H2(g)", "its_energy_eV": {"covered": {"rev-vdW-DF2": -2.66, "r²SCAN+rVV10": -2.87, "optB88-vdW": -2.78, "RPBE": -1.78, "range": "1.09 eV, 43% of their mean size (0.21 eV without RPBE)", "signs": "agree"}, "clean": {"rev-vdW-DF2": -2.63, "r²SCAN+rVV10": -2.85, "optB88-vdW": -2.72, "RPBE": -1.92}}, "rise_from_the_clean_face_eV": {"rev-vdW-DF2": -0.03, "r²SCAN+rVV10": -0.02, "optB88-vdW": -0.06, "RPBE": 0.14, "range": "0.20 eV, of values near zero (0.04 eV without RPBE)", "signs": "differ, but only by RPBE's"}, "in_rev-vdW-DF2": {"bonded": "Si to 1 Si", "bonded_on_the_clean_face": "Si to 1 Si", "bonds_to_the_slab_Å": {"Si2–Si(s)": [2.35]}, "own_bonds_Å": {"Cl1–Si2": 2.08, "Si2–H3": 1.49, "Si2–Cl4": 2.08}, "bader_charge_e": -0.21, "bader_charges_e": {"Cl1": -0.75, "Si2": 1.91, "H3": -0.62, "Cl4": -0.75}, "work_function_eV": {"the_layer_alone": 4.23, "with_it": 4.43}, "wavenumbers_cm-1": "26 42 52 101 108 191 288 483 516 723 742 2162", "to_the_nearest_spectators_Å": ["H3–H(l) 2.55", "Cl4–H(l) 2.94", "Cl4–H(l) 3.01"], "structure_Å": "Cl1 0.00 0.00 3.08; Si2 1.57 1.05 2.22; H3 1.69 2.31 3.01; Cl4 3.33 0.00 2.61; Si(s) 1.19 1.39 -0.07; H(l) 1.03 4.60 2.11; H(l) 3.00 -2.88 2.07; H(l) 5.83 1.58 2.09"}, "run_times": ["a search for a fragment's layers with the learned potential PET-MAD (176 atoms): 6,573 s on 16 vCPUs (AMD EPYC).", "anneals by molecular dynamics, and relaxations with a learned potential, and not DFT (120 atoms): 118 s on one shared H100.", "relaxations with a learned potential, and not DFT, 2 runs (120 to 124 atoms): 1 s each on one shared H100.", "rev-vdW-DF2 relaxation of a slab in our DFT code, 8 runs (120 to 124 atoms): 216 to 434 s each on 16 vCPUs (AMD EPYC, Intel Xeon).", "rev-vdW-DF2 single point on a slab in our DFT code, with a search for lower electronic states, 3 runs (120 to 124 atoms): 105 to 878 s each on 16 vCPUs (AMD EPYC, Intel Xeon).", "a search for a fragment's poses with the learned potential PET-MAD (100 atoms): 444 s on 16 vCPUs (AMD EPYC).", "a search for a fragment's poses among spectators with the learned potential PET-MAD (124 atoms): 426 s on 16 vCPUs (AMD EPYC).", "r²SCAN+rVV10 single point on a slab in our DFT code, with a search for lower electronic states, 2 runs (120 to 124 atoms): 239 to 256 s each on 16 vCPUs (AMD EPYC).", "optB88-vdW single point on a slab in our DFT code, with a search for lower electronic states, 2 runs (120 to 124 atoms): 70 to 76 s each on 16 vCPUs (AMD EPYC, Intel Xeon).", "RPBE single point on a slab in our DFT code, with a search for lower electronic states, 2 runs (120 to 124 atoms): 45 to 52 s each on 16 vCPUs (AMD EPYC, Intel Xeon).", "rev-vdW-DF2 force constants of an adsorbate by finite differences in our DFT code (124 atoms): 758 s on 16 vCPUs (Intel Xeon)."]}